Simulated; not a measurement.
{"formula": "La7Rh3", "space_group": "P6_3mc", "property": "Raman spectrum", "method": {"name": "harmonic modes at Γ, from force constants by perturbation theory in r²SCAN", "program": "The DFT code, with our own scripts for the modes and their symmetries", "known_error": "In our tests on 8 metals, half of 23 measured Raman lines were met within 2.1%, but three were 13 to 15% off."}, "notes": ["The lines' areas aren't calculated.", "The k-points can move a metal's low modes far: in our tests a denser mesh raised one by half in one metal, and made a large imaginary one real in another."], "caution": "Some of these results are doubtful; see the notes after them.", "values": {"lines_allowed_by_symmetry": 25, "strongest_line_cm-1": null, "strongest_line_percent_of_area": null, "strongest_line_efficiency_1e-9_per_cm_per_sr": null, "total_efficiency_1e-9_per_cm_per_sr": null, "lines": [{"frequency_cm-1": 33, "symmetry": "E2", "kinetic_energy_and_motion": "La 75%, Rh 25%"}, {"frequency_cm-1": 43, "symmetry": "E1", "kinetic_energy_and_motion": "La 63%, Rh 37%"}, {"frequency_cm-1": 48, "symmetry": "E2", "kinetic_energy_and_motion": "La 77%, Rh 23%"}, {"frequency_cm-1": 51, "symmetry": "A1", "kinetic_energy_and_motion": "La 88%"}, {"frequency_cm-1": 52, "symmetry": "E1", "kinetic_energy_and_motion": "Rh 59%, La 41%"}, {"frequency_cm-1": 57, "symmetry": "E1", "kinetic_energy_and_motion": "La 98%"}, {"frequency_cm-1": 60, "symmetry": "E2", "kinetic_energy_and_motion": "La 64%, Rh 36%"}, {"frequency_cm-1": 63, "symmetry": "E2", "kinetic_energy_and_motion": "La 66%, Rh 34%"}, {"frequency_cm-1": 67, "symmetry": "E2", "kinetic_energy_and_motion": "La 64%, Rh 36%"}, {"frequency_cm-1": 68, "symmetry": "E1", "kinetic_energy_and_motion": "La 54%, Rh 46%"}, {"frequency_cm-1": 74, "symmetry": "E2", "kinetic_energy_and_motion": "La 51%, Rh 49%"}, {"frequency_cm-1": 78, "symmetry": "E1", "kinetic_energy_and_motion": "La 67%, Rh 33%"}, {"frequency_cm-1": 82, "symmetry": "A1", "kinetic_energy_and_motion": "La 51%, Rh 49%"}, {"frequency_cm-1": 87, "symmetry": "A1", "kinetic_energy_and_motion": "La 96%"}, {"frequency_cm-1": 88, "symmetry": "E1", "kinetic_energy_and_motion": "Rh 85%"}, {"frequency_cm-1": 89, "symmetry": "E2", "kinetic_energy_and_motion": "La 86%"}, {"frequency_cm-1": 92, "symmetry": "E2", "kinetic_energy_and_motion": "Rh 60%, La 40%"}, {"frequency_cm-1": 94, "symmetry": "E1", "kinetic_energy_and_motion": "La 95%"}, {"frequency_cm-1": 94, "symmetry": "A1", "kinetic_energy_and_motion": "La 68%, Rh 32%"}, {"frequency_cm-1": 96, "symmetry": "E1", "kinetic_energy_and_motion": "La 97%"}, {"frequency_cm-1": 100, "symmetry": "A1", "kinetic_energy_and_motion": "Rh 78%, La 22%"}, {"frequency_cm-1": 101, "symmetry": "E2", "kinetic_energy_and_motion": "La 86%"}, {"frequency_cm-1": 108, "symmetry": "A1", "kinetic_energy_and_motion": "La 98%"}, {"frequency_cm-1": 113, "symmetry": "E2", "kinetic_energy_and_motion": "La 91%"}, {"frequency_cm-1": 128, "symmetry": "E1", "kinetic_energy_and_motion": "La 95%"}], "optical_modes_by_where_symmetry_allows_them": {"Raman": "10E2", "Raman and infrared": "6A1 + 9E1", "neither Raman nor infrared": "3A2 + 7B1 + 3B2"}}, "structure": {"cell": {"a": 10.098, "c": 6.659}, "sites": [["La", "2b", "1/3", "2/3", 0], ["La", "6c", 0.1243, 0.8757, 0.245], ["La", "6c", 0.4628, 0.5372, 0.5427], ["Rh", "6c", 0.1871, 0.8129, 0.7744]], "relaxed_in": "r²SCAN", "starting_structure": "a calculated one from the Materials Project"}, "ground_state": {"method": "r²SCAN", "program": "dft", "energy_above_hull_meV_per_atom": 0, "magnetic_order": "none"}, "notes_on_the_results": {"notes": ["In r²SCAN the crystal has no gap, so any laser would be in resonance.", "A separate calculation of its harmonic spectrum, by frozen waves, found no imaginary mode at its own wavevectors."]}, "run_times": {"this_property": ["r²SCAN DFPT Γ-point phonons with their ground state (20 atoms, 200 k-points): 2.8 h on 16 vCPUs (Intel Xeon)."]}}